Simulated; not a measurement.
{"formula": "Sr3Si4", "space_group": "Immm", "property": "optical response and colour of a metal", "method": {"name": "r²SCAN", "program": "dft", "known_error": "In our tests on 21 metals, its reflectance near 633 nm missed the measured one by 4 percentage points in the median, but by 19 to 28 in copper, TiN and AuAl₂, and in an earlier test by 38 in VN."}, "notes": ["The spectrum is that of independent particles, without local fields or spin–orbit coupling. The free electrons' damping isn't calculated, but taken as 0.1 eV. The transitions between bands are smeared by 0.1 eV, and their lifetimes, which would smooth peaks and dips, are left out.", "A reflectance is a flat surface's at normal incidence, and the colour is that of its mirror reflection in daylight. They and ε are means over polarisations. The film is free-standing and has that mean ε, and the sunlight is AM1.5G. The sphere is far smaller than the wavelength, and a value for a range is a mean over photon energy. The dip is the lowest clear local minimum from 390 to 750 nm, and its place is only rough.", "The lowest plasmon is taken as the first energy at which ε₁ rises through zero with an ε₂ under 2, or under 5 if that zero is sharp. The strongest peak of energy loss can lie far higher. Over 8 eV ε₁ often grazes zero, so the plasmon can be many eV wide, and another zero could have counted. Its energy hasn't been tested against measurement."], "values": {"unscreened_plasma_energy_of_free_electrons_eV": 3.13, "least_unscreened_plasma_energy_over_polarisations_eV": 2.13, "polarisation_of_plasmon_and_onset": "along a", "lowest_plasmon_eV": 12.73, "interband_onset_eV": null, "reflectance_percent": {"450 nm": 38, "550 nm": 26, "633 nm": 26, "650 nm": 25}, "permittivity_at_633_nm": {"ε1": 4.6, "ε2": 5.5}, "dip_in_reflectance": {"wavelength_nm": 670, "reflectance_percent": 25}, "interband_ε2": {"0.5 eV": 24, "0.75 eV": 21, "1 eV": 20, "1.25 eV": 11, "1.5 eV": 7.7, "2 eV": 5.4, "3 eV": 12, "5 eV": 8.1}, "colour_CIELAB": {"L*": 59, "a*": 4, "b*": -14, "C*": 15}, "sunlight_absorbed_by_an_opaque_piece_percent": 58, "daylight_through_a_10_nm_film_percent": 56, "width_of_hyperbolic_range_eV": 0.0, "absorption_of_a_small_sphere_in_water_um2_per_um3": {"400 to 700 nm": 10, "700 to 1350 nm": 13}, "mean_interband_ε2_from_800_to_2500_nm": 17}, "structure": {"cell": {"a": 4.015, "b": 4.796, "c": 18.517}, "sites": [["Sr", "2a", 0, 0, 0], ["Sr", "4j", 0.5, 0, 0.1831], ["Si", "4i", 0, 0, 0.4347], ["Si", "4j", 0.5, 0, 0.3625]], "relaxed_in": "r²SCAN", "starting_structure": "a calculated one from the Alexandria database"}, "ground_state": {"method": "r²SCAN", "program": "dft", "energy_above_hull_meV_per_atom": 14, "magnetic_order": "none"}, "notes_on_the_results": {"notes": ["The free electrons' plasma energy is 3.13 eV (4.5 along a, 2.1 along b and 2.2 along c). The plasmon is given for light polarised along a, where the crystal conducts best. That polarisation's ε₁ first rises through zero at 1.67 eV, but with an ε₂ of 4.7 that is too damped to count as a plasmon. With such a loss a zero counts only if its width is under a fifth of its energy, and this one's width is 0.42 eV. The lowest zero that is sharp, or has little loss, is the plasmon at 12.73 eV.", "Up to 8 eV, the mean ε₂ of the transitions between bands has a local peak of 16 at 3.3 eV. For light polarised along a, the ε₂ of the transitions between bands is already over 1 at 0.3 eV, the lowest energy that is looked at, so no onset is given. A clear window, in which it stays under 1 just above the plasmon, is looked for only where the plasmon lies under 5 eV.", "At 633 nm, depending on the polarisation, it reflects 24% along a, 26% along b and 27% along c, a contrast of 3 points.", "Between 0.5 and 5 eV, a small sphere of it in water absorbs with its most prominent peak at 1.55 eV, where its cross-section for each volume is 19 μm² per μm³ and ε is −2.6 + 5.6i for the polarisation that absorbs most. By 5 eV that cross-section has risen further, to 62. The sphere's plasmon needs ε₁ near −3.5 and a small ε₂.", "From 3.32 eV to 5.16 eV, ε₁ is negative for one polarisation and positive for another, and that is the widest of several such stretches. But to count as hyperbolic it has to be larger in size than ε₂ in both, and no such range is 0.05 eV wide. Within that stretch it comes nearest at 3.95 eV, where ε is −5.4 + 12i along a, 4.7 + 11i along b and −3.9 + 15i along c."]}, "run_times": {"this_property": ["r²SCAN single point with independent-particle optics (7 atoms, 392 k-points, 65 empty bands, k·p interpolation between the k-points): 8.3 min on 4 vCPUs (AMD EPYC)."]}}